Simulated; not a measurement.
{"formula": "CsLiSO4", "space_group": "Pnma", "property": "infrared spectrum", "method": {"name": "r²SCAN, from the harmonic vibrations at Γ and the Born charges", "program": "dft", "known_error": "In our tests of r²SCAN on 200 measured infrared and Raman lines of 41 crystals, half of the frequencies were within 1.6% and nine in ten within 7%, soft ones worst, but no intensity was compared with a measurement."}, "notes": ["By symmetry, the optical modes are 13Ag + 8B1g + 13B2g + 8B3g, seen in Raman spectra alone; 12B1u + 7B2u + 12B3u, seen in infrared spectra alone; and 8Au, seen in neither.", "Only a few kinds of bond are examined in naming a mode's motion, so it may also stretch others.", "The lines are at their harmonic, transverse frequencies, and a negative one is imaginary. Stability away from Γ wasn't calculated. Intensities are areas, averaged over directions and for a mole of the formula as it's written. A relative one has the largest as 100, and is null where symmetry forbids the line. Brackets give the direction of the field that is absorbed. Only the main shares of the kinetic energy are given.", "The remaining notes are on the crystal's structure and ground state.", "The gap in r²SCAN is typically 20 to 30% too narrow, by our tests."], "caution": "Some of these results are doubtful; see the notes after them.", "structure": {"cell": {"a": 8.659, "b": 5.456, "c": 9.567}, "sites": [["Cs", "4c", 0.0034, 0.25, 0.2184], ["Li", "4c", 0.3204, 0.25, 0.9171], ["S", "4c", 0.2091, 0.25, 0.5798], ["O", "4c", 0.0391, 0.25, 0.5783], ["O", "4c", 0.2653, 0.25, 0.7255], ["O", "8d", 0.2316, 0.5291, 0.0071]], "relaxed_in": "r²SCAN", "starting_structure": "a measured one from the Crystallography Open Database"}, "values": {"infrared_active_lines": 31, "strongest_line_cm-1": null, "as_calculated_for_the_unstable_structure": {"strongest_line_cm-1": 1124, "its_intensity_km_per_mol": 763, "total_intensity_km_per_mol": 3448, "highest_polar_longitudinal_frequency_cm-1": 1224, "lines": [{"frequency_cm-1": -40, "symmetry": "B3g", "relative_intensity": null, "raman_active": true, "kinetic_energy": "O 96%", "motion": "turns SO₄ groups"}, {"frequency_cm-1": -39, "symmetry": "B2u (∥ b)", "relative_intensity": 0, "raman_active": false, "kinetic_energy": "O 97%", "motion": "turns SO₄ groups"}, {"frequency_cm-1": 37, "symmetry": "Ag", "relative_intensity": null, "raman_active": true, "kinetic_energy": "Cs 58%, O 33%"}, {"frequency_cm-1": 41, "symmetry": "B2g", "relative_intensity": null, "raman_active": true, "kinetic_energy": "O 83%", "motion": "turns SO₄ groups"}, {"frequency_cm-1": 42, "symmetry": "Au", "relative_intensity": null, "raman_active": false, "kinetic_energy": "Cs 79%, O 19%"}, {"frequency_cm-1": 46, "symmetry": "B1g", "relative_intensity": null, "raman_active": true, "kinetic_energy": "Cs 94%"}, {"frequency_cm-1": 50, "symmetry": "B3g", "relative_intensity": null, "raman_active": true, "kinetic_energy": "Cs 96%"}, {"frequency_cm-1": 50, "symmetry": "B3u (∥ a)", "relative_intensity": 0, "raman_active": false, "kinetic_energy": "Cs 98%"}, {"frequency_cm-1": 54, "symmetry": "B1u (∥ c)", "relative_intensity": 0, "raman_active": false, "kinetic_energy": "O 94%", "motion": "turns SO₄ groups"}, {"frequency_cm-1": 56, "symmetry": "Ag", "relative_intensity": null, "raman_active": true, "kinetic_energy": "Cs 80%, O 15%"}, {"frequency_cm-1": 59, "symmetry": "Au", "relative_intensity": null, "raman_active": false, "kinetic_energy": "O 64%, Cs 19%"}, {"frequency_cm-1": 60, "symmetry": "Ag", "relative_intensity": null, "raman_active": true, "kinetic_energy": "Cs 61%, O 32%"}, {"frequency_cm-1": 62, "symmetry": "B1u (∥ c)", "relative_intensity": 0, "raman_active": false, "kinetic_energy": "Cs 79%"}, {"frequency_cm-1": 64, "symmetry": "B1g", "relative_intensity": null, "raman_active": true, "kinetic_energy": "O 90%", "motion": "turns SO₄ groups"}, {"frequency_cm-1": 64, "symmetry": "B2g", "relative_intensity": null, "raman_active": true, "kinetic_energy": "Cs 89%"}, {"frequency_cm-1": 69, "symmetry": "B2g", "relative_intensity": null, "raman_active": true, "kinetic_energy": "Cs 98%"}, {"frequency_cm-1": 72, "symmetry": "B3u (∥ a)", "relative_intensity": 4, "raman_active": false, "kinetic_energy": "Cs 42%, O 39%, S 16%"}, {"frequency_cm-1": 76, "symmetry": "B2u (∥ b)", "relative_intensity": 5, "raman_active": false, "kinetic_energy": "Cs 41%, O 41%, S 16%"}, {"frequency_cm-1": 83, "symmetry": "B1u (∥ c)", "relative_intensity": 5, "raman_active": false, "kinetic_energy": "Cs 43%, O 38%, S 16%"}, {"frequency_cm-1": 88, "symmetry": "B3g", "relative_intensity": null, "raman_active": true, "kinetic_energy": "O 65%, S 28%", "motion": "shifts SO₄ groups"}, {"frequency_cm-1": 91, "symmetry": "Au", "relative_intensity": null, "raman_active": false, "kinetic_energy": "O 86%", "motion": "turns SO₄ groups"}, {"frequency_cm-1": 107, "symmetry": "B1u (∥ c)", "relative_intensity": 0, "raman_active": false, "kinetic_energy": "O 55%, S 23%, Cs 18%", "motion": "shifts SO₄ groups"}, {"frequency_cm-1": 110, "symmetry": "Ag", "relative_intensity": null, "raman_active": true, "kinetic_energy": "O 73%, S 24%", "motion": "shifts SO₄ groups"}, {"frequency_cm-1": 111, "symmetry": "B3u (∥ a)", "relative_intensity": 0, "raman_active": false, "kinetic_energy": "O 95%", "motion": "turns SO₄ groups"}, {"frequency_cm-1": 117, "symmetry": "B1g", "relative_intensity": null, "raman_active": true, "kinetic_energy": "O 76%, S 23%", "motion": "shifts SO₄ groups"}, {"frequency_cm-1": 120, "symmetry": "B2u (∥ b)", "relative_intensity": 0, "raman_active": false, "kinetic_energy": "O 96%", "motion": "turns SO₄ groups"}, {"frequency_cm-1": 124, "symmetry": "B3g", "relative_intensity": null, "raman_active": true, "kinetic_energy": "O 95%", "motion": "turns SO₄ groups"}, {"frequency_cm-1": 128, "symmetry": "B1g", "relative_intensity": null, "raman_active": true, "kinetic_energy": "O 89%", "motion": "turns SO₄ groups"}, {"frequency_cm-1": 135, "symmetry": "Au", "relative_intensity": null, "raman_active": false, "kinetic_energy": "O 92%", "motion": "turns SO₄ groups"}, {"frequency_cm-1": 140, "symmetry": "B2g", "relative_intensity": null, "raman_active": true, "kinetic_energy": "O 66%, S 32%", "motion": "shifts SO₄ groups"}, {"frequency_cm-1": 141, "symmetry": "Ag", "relative_intensity": null, "raman_active": true, "kinetic_energy": "O 72%, S 25%", "motion": "shifts SO₄ groups"}, {"frequency_cm-1": 170, "symmetry": "B3u (∥ a)", "relative_intensity": 0, "raman_active": false, "kinetic_energy": "O 65%, S 33%", "motion": "shifts SO₄ groups"}, {"frequency_cm-1": 188, "symmetry": "B2g", "relative_intensity": null, "raman_active": true, "kinetic_energy": "O 68%, S 31%", "motion": "shifts SO₄ groups"}, {"frequency_cm-1": 391, "symmetry": "Ag", "relative_intensity": null, "raman_active": true, "kinetic_energy": "Li 84%, O 15%"}, {"frequency_cm-1": 397, "symmetry": "B2g", "relative_intensity": null, "raman_active": true, "kinetic_energy": "Li 83%, O 15%"}, {"frequency_cm-1": 403, "symmetry": "B3u (∥ a)", "relative_intensity": 20, "raman_active": false, "kinetic_energy": "Li 80%, O 20%"}, {"frequency_cm-1": 404, "symmetry": "Au", "relative_intensity": null, "raman_active": false, "kinetic_energy": "O 52%, Li 48%"}, {"frequency_cm-1": 409, "symmetry": "B2u (∥ b)", "relative_intensity": 23, "raman_active": false, "kinetic_energy": "O 53%, Li 47%"}, {"frequency_cm-1": 410, "symmetry": "B1g", "relative_intensity": null, "raman_active": true, "kinetic_energy": "Li 52%, O 48%"}, {"frequency_cm-1": 413, "symmetry": "B1u (∥ c)", "relative_intensity": 27, "raman_active": false, "kinetic_energy": "Li 89%"}, {"frequency_cm-1": 415, "symmetry": "B3g", "relative_intensity": null, "raman_active": true, "kinetic_energy": "Li 52%, O 48%"}, {"frequency_cm-1": 423, "symmetry": "Ag", "relative_intensity": null, "raman_active": true, "kinetic_energy": "Li 63%, O 37%"}, {"frequency_cm-1": 427, "symmetry": "B1u (∥ c)", "relative_intensity": 8, "raman_active": false, "kinetic_energy": "O 68%, Li 31%", "motion": "bends SO₄ groups"}, {"frequency_cm-1": 433, "symmetry": "B3u (∥ a)", "relative_intensity": 0, "raman_active": false, "kinetic_energy": "O 83%, Li 17%", "motion": "bends SO₄ groups"}, {"frequency_cm-1": 436, "symmetry": "B2g", "relative_intensity": null, "raman_active": true, "kinetic_energy": "Li 60%, O 38%"}, {"frequency_cm-1": 444, "symmetry": "Ag", "relative_intensity": null, "raman_active": true, "kinetic_energy": "O 74%, Li 24%", "motion": "bends SO₄ groups"}, {"frequency_cm-1": 448, "symmetry": "B2g", "relative_intensity": null, "raman_active": true, "kinetic_energy": "O 62%, Li 38%", "motion": "bends SO₄ groups"}, {"frequency_cm-1": 464, "symmetry": "B2u (∥ b)", "relative_intensity": 20, "raman_active": false, "kinetic_energy": "O 65%, Li 35%", "motion": "bends SO₄ groups"}, {"frequency_cm-1": 464, "symmetry": "Au", "relative_intensity": null, "raman_active": false, "kinetic_energy": "O 63%, Li 37%", "motion": "bends SO₄ groups"}, {"frequency_cm-1": 466, "symmetry": "B3u (∥ a)", "relative_intensity": 10, "raman_active": false, "kinetic_energy": "Li 85%"}, {"frequency_cm-1": 469, "symmetry": "B1u (∥ c)", "relative_intensity": 9, "raman_active": false, "kinetic_energy": "Li 58%, O 41%"}, {"frequency_cm-1": 473, "symmetry": "B1g", "relative_intensity": null, "raman_active": true, "kinetic_energy": "O 66%, Li 34%", "motion": "bends SO₄ groups"}, {"frequency_cm-1": 474, "symmetry": "B3g", "relative_intensity": null, "raman_active": true, "kinetic_energy": "O 68%, Li 32%", "motion": "bends SO₄ groups"}, {"frequency_cm-1": 608, "symmetry": "Au", "relative_intensity": null, "raman_active": false, "kinetic_energy": "O 68%, S 24%", "motion": "bends SO₄ groups"}, {"frequency_cm-1": 608, "symmetry": "B1g", "relative_intensity": null, "raman_active": true, "kinetic_energy": "O 70%, S 23%", "motion": "bends SO₄ groups"}, {"frequency_cm-1": 609, "symmetry": "B2u (∥ b)", "relative_intensity": 2, "raman_active": false, "kinetic_energy": "O 66%, S 24%", "motion": "bends SO₄ groups"}, {"frequency_cm-1": 610, "symmetry": "B3g", "relative_intensity": null, "raman_active": true, "kinetic_energy": "O 69%, S 24%", "motion": "bends SO₄ groups"}, {"frequency_cm-1": 613, "symmetry": "B2g", "relative_intensity": null, "raman_active": true, "kinetic_energy": "O 72%, S 25%", "motion": "bends SO₄ groups"}, {"frequency_cm-1": 620, "symmetry": "B3u (∥ a)", "relative_intensity": 3, "raman_active": false, "kinetic_energy": "O 76%, S 23%", "motion": "bends SO₄ groups"}, {"frequency_cm-1": 620, "symmetry": "B1u (∥ c)", "relative_intensity": 2, "raman_active": false, "kinetic_energy": "O 66%, S 26%", "motion": "bends SO₄ groups"}, {"frequency_cm-1": 621, "symmetry": "Ag", "relative_intensity": null, "raman_active": true, "kinetic_energy": "O 67%, S 25%", "motion": "bends SO₄ groups"}, {"frequency_cm-1": 631, "symmetry": "B1u (∥ c)", "relative_intensity": 0, "raman_active": false, "kinetic_energy": "O 73%, S 25%", "motion": "bends SO₄ groups"}, {"frequency_cm-1": 639, "symmetry": "B3u (∥ a)", "relative_intensity": 6, "raman_active": false, "kinetic_energy": "O 69%, S 24%", "motion": "bends SO₄ groups"}, {"frequency_cm-1": 656, "symmetry": "Ag", "relative_intensity": null, "raman_active": true, "kinetic_energy": "O 68%, S 20%", "motion": "bends SO₄ groups"}, {"frequency_cm-1": 665, "symmetry": "B2g", "relative_intensity": null, "raman_active": true, "kinetic_energy": "O 70%, S 18%", "motion": "bends SO₄ groups"}, {"frequency_cm-1": 1019, "symmetry": "Ag", "relative_intensity": null, "raman_active": true, "kinetic_energy": "O 99%", "motion": "stretches S–O symmetrically"}, {"frequency_cm-1": 1022, "symmetry": "B2g", "relative_intensity": null, "raman_active": true, "kinetic_energy": "O 98%", "motion": "stretches S–O symmetrically"}, {"frequency_cm-1": 1023, "symmetry": "B1u (∥ c)", "relative_intensity": 1, "raman_active": false, "kinetic_energy": "O 98%", "motion": "stretches S–O symmetrically"}, {"frequency_cm-1": 1025, "symmetry": "B3u (∥ a)", "relative_intensity": 0, "raman_active": false, "kinetic_energy": "O 97%", "motion": "stretches S–O symmetrically"}, {"frequency_cm-1": 1104, "symmetry": "B2u (∥ b)", "relative_intensity": 98, "raman_active": false, "kinetic_energy": "O 55%, S 44%", "motion": "stretches S–O antisymmetrically"}, {"frequency_cm-1": 1106, "symmetry": "Au", "relative_intensity": null, "raman_active": false, "kinetic_energy": "O 56%, S 44%", "motion": "stretches S–O antisymmetrically"}, {"frequency_cm-1": 1108, "symmetry": "B3g", "relative_intensity": null, "raman_active": true, "kinetic_energy": "O 55%, S 44%", "motion": "stretches S–O antisymmetrically"}, {"frequency_cm-1": 1109, "symmetry": "B1g", "relative_intensity": null, "raman_active": true, "kinetic_energy": "O 56%, S 44%", "motion": "stretches S–O antisymmetrically"}, {"frequency_cm-1": 1124, "symmetry": "B1u (∥ c)", "relative_intensity": 100, "raman_active": false, "kinetic_energy": "O 58%, S 42%", "motion": "stretches S–O antisymmetrically"}, {"frequency_cm-1": 1129, "symmetry": "Ag", "relative_intensity": null, "raman_active": true, "kinetic_energy": "O 58%, S 42%", "motion": "stretches S–O antisymmetrically"}, {"frequency_cm-1": 1140, "symmetry": "B3u (∥ a)", "relative_intensity": 91, "raman_active": false, "kinetic_energy": "O 58%, S 42%", "motion": "stretches S–O antisymmetrically"}, {"frequency_cm-1": 1165, "symmetry": "Ag", "relative_intensity": null, "raman_active": true, "kinetic_energy": "O 57%, S 43%", "motion": "stretches S–O antisymmetrically"}, {"frequency_cm-1": 1166, "symmetry": "B2g", "relative_intensity": null, "raman_active": true, "kinetic_energy": "O 57%, S 43%", "motion": "stretches S–O antisymmetrically"}, {"frequency_cm-1": 1183, "symmetry": "B1u (∥ c)", "relative_intensity": 2, "raman_active": false, "kinetic_energy": "O 59%, S 41%", "motion": "stretches S–O antisymmetrically"}, {"frequency_cm-1": 1195, "symmetry": "B3u (∥ a)", "relative_intensity": 14, "raman_active": false, "kinetic_energy": "O 58%, S 42%", "motion": "stretches S–O antisymmetrically"}, {"frequency_cm-1": 1203, "symmetry": "B2g", "relative_intensity": null, "raman_active": true, "kinetic_energy": "O 57%, S 43%", "motion": "stretches S–O antisymmetrically"}]}}, "ground_state": {"method": "r²SCAN", "program": "dft", "energy_above_hull_meV_per_atom": 0, "magnetic_order": "none"}, "notes_on_the_results": {"notes": ["The second strongest line, at 1104 cm⁻¹, is 98% as strong as the strongest, so a small error could make them change places. No line or strength counts as a value, since the structure is unstable.", "The Born charges, as means over directions and each element's atoms, are 1.33 for Cs, 1.16 for Li, 3.36 for S and −1.46 for O. A line's dipole needn't follow from the mean Born charges, since their principal values run from −2.40 to −0.95 for O.", "An imaginary frequency means that in r²SCAN the crystal would distort along that vibration. Moving the atoms along the vibration at 40i cm⁻¹ would lower the space group to P2_1/c."]}, "run_times": {"this_property": ["r²SCAN DFPT Γ-point phonons, permittivity and Born charges with their ground state (28 atoms, 24 k-points, further k-points of its own for the field's response): 76 s on 16 vCPUs (AMD EPYC)."]}}